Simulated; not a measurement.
{"series": "A metal's adatom takes a ligand from the terrace and desorbs (the metal and its face: Ru on Ru(10-10); the element that it takes: O; its other ligands, which are O atoms: 0; the atoms of that element on the cell's terrace: 4)", "what_changes": "the atoms of that element that it already has", "about": "These values are gathered from the members' own records, and the series may have further members that aren't given here. A pair of members is compared in the methods that have both. The methods disagree on it if two put it in opposite orders, each by more than any stated margin, and it's otherwise too close to tell if one is within that margin. Signs are counted likewise. A percentage is null where the mean size is within the margin. Agreement between methods doesn't show that they're right.", "quantities": [{"quantity": "the barrier to the ligand's uptake, from the lowest earlier minimum, in eV"}, {"quantity": "the reaction energy of the ligand's uptake, to the lowest adsorbed product found, in eV", "methods_and_checks": [{"for": ["1"], "about": "Plane-wave PAW DFT on slabs in the DFT code, with no zero-point terms. A learned potential proposed the structures, r²SCAN+rVV10 converged them, and any other method is a single point on those. This sort of step hasn't been checked against measurements. In a related check of 14 measured bonds of H, O, Cl and I atoms to metals, r²SCAN+rVV10 overbound by a mean 12% (28% in the four with a halogen), where RPBE erred by 5%. The methods' agreement is therefore also counted without them."}, {"for": ["2", "3"], "about": "Plane-wave PAW DFT on slabs in the DFT code, with no zero-point terms. A learned potential proposed the structures, r²SCAN+rVV10 converged them, and any other method is a single point on those. This sort of step hasn't been checked against measurements. In a related check of 14 measured bonds of H, O, Cl and I atoms to metals, r²SCAN+rVV10 overbound by a mean 12% (28% in the four with a halogen), where RPBE erred by 5%. RPBE has no dispersion term, so can put a state that dispersion binds, as it does a large adsorbed molecule, far too high. The methods' agreement is therefore also counted without it."}], "agreement": {"margin": 0.03, "all methods but RPBE": {"on_each_pair's_order": {"agree": 3, "disagree": 0}}, "all methods": {"on_each_pair's_order": {"agree": 3, "disagree": 0}}, "rev-vdW-DF2 against r²SCAN+rVV10": {"on_each_pair's_order": {"agree": 3, "disagree": 0}, "mean_difference": -0.0467, "mean_absolute_difference_as_percent_of_the_mean_size": 13.8}, "RPBE against r²SCAN+rVV10": {"on_each_pair's_order": {"agree": 3, "disagree": 0}, "mean_difference": -0.0767, "mean_absolute_difference_as_percent_of_the_mean_size": 19.8}}}, {"quantity": "the desorption energy of the lowest adsorbed product found, in eV", "methods_and_checks": [{"for": ["1"], "about": "Plane-wave PAW DFT on slabs in the DFT code, with no zero-point terms. A learned potential proposed the structures, r²SCAN+rVV10 converged them, and any other method is a single point on those. This sort of step hasn't been checked against measurements. In a related check of 14 measured bonds of H, O, Cl and I atoms to metals, r²SCAN+rVV10 overbound by a mean 12% (28% in the four with a halogen), where RPBE erred by 5%. The methods' agreement is therefore also counted without them."}, {"for": ["2", "3"], "about": "Plane-wave PAW DFT on slabs in the DFT code, with no zero-point terms. A learned potential proposed the structures, r²SCAN+rVV10 converged them, and any other method is a single point on those. This sort of step hasn't been checked against measurements. In a related check of 14 measured bonds of H, O, Cl and I atoms to metals, r²SCAN+rVV10 overbound by a mean 12% (28% in the four with a halogen), where RPBE erred by 5%. RPBE has no dispersion term, so can put a state that dispersion binds, as it does a large adsorbed molecule, far too high. The methods' agreement is therefore also counted without it."}], "agreement": {"margin": 0.03, "all methods but RPBE": {"on_each_pair's_order": {"agree": 3, "disagree": 0}}, "all methods": {"on_each_pair's_order": {"agree": 2, "disagree": 1}}, "rev-vdW-DF2 against r²SCAN+rVV10": {"on_each_pair's_order": {"agree": 3, "disagree": 0}, "mean_difference": -0.577, "mean_absolute_difference_as_percent_of_the_mean_size": 8.4}, "RPBE against r²SCAN+rVV10": {"on_each_pair's_order": {"agree": 2, "disagree": 1}, "mean_difference": -2.28, "mean_absolute_difference_as_percent_of_the_mean_size": 33.0}}}, {"quantity": "the reaction energy, to the product in the gas, in eV", "methods_and_checks": [{"for": ["1"], "about": "Plane-wave PAW DFT on slabs in the DFT code, with no zero-point terms. A learned potential proposed the structures, r²SCAN+rVV10 converged them, and any other method is a single point on those. This sort of step hasn't been checked against measurements. In a related check of 14 measured bonds of H, O, Cl and I atoms to metals, r²SCAN+rVV10 overbound by a mean 12% (28% in the four with a halogen), where RPBE erred by 5%. The methods' agreement is therefore also counted without them."}, {"for": ["2", "3"], "about": "Plane-wave PAW DFT on slabs in the DFT code, with no zero-point terms. A learned potential proposed the structures, r²SCAN+rVV10 converged them, and any other method is a single point on those. This sort of step hasn't been checked against measurements. In a related check of 14 measured bonds of H, O, Cl and I atoms to metals, r²SCAN+rVV10 overbound by a mean 12% (28% in the four with a halogen), where RPBE erred by 5%. RPBE has no dispersion term, so can put a state that dispersion binds, as it does a large adsorbed molecule, far too high. The methods' agreement is therefore also counted without it."}], "agreement": {"margin": 0.03, "rev-vdW-DF2 against r²SCAN+rVV10": {"on_each_pair's_order": {"agree": 2, "disagree": 0, "too_close_to_tell": 1}, "mean_difference": -0.63, "mean_absolute_difference_as_percent_of_the_mean_size": 9.2}, "RPBE against r²SCAN+rVV10": {"on_each_pair's_order": {"agree": 2, "disagree": 1}, "mean_difference": -2.35, "mean_absolute_difference_as_percent_of_the_mean_size": 34.4}}}]}